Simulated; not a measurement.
{"material": "amorphous Be₀.₉Ba₀.₁O₀.₈₆N₀.₁ on monolayer MoSe₂", "family": "amorphous insulators on monolayer channels", "design": {"channel": "MoSe2", "host": "Be", "guest": "Ba", "share": 0.1, "nitrogen": 0.1}, "what": "one periodic stack of amorphous Be₀.₉Ba₀.₁O₀.₈₆N₀.₁ and monolayer MoSe₂, with two interfaces", "formula": "Ba9Be79Mo12H8N8O80Se24", "method": "A stack is periodic, with one perfect trigonal prismatic sheet of 12 formula units between the two faces of a film of the insulator. The film was melted and quenched alone by the learned potential PET-MAD, with every mass set to 25 u, and four hydrogens on each face, which extra anions balance (two H₂O in an oxide). Restraints kept it within 21 Å, the anions apart, and each hydrogen on an anion near its face. That potential, with D3's dispersion, laid the sheet on the film and set the stack's height. Then r²SCAN+rVV10 relaxed its atoms for up to about eight steps at Γ, and r²SCAN at one other k-point lined up the sheet and the film's middle by the potentials at their atoms. The insulator's edges are medians over 6 cells of the glass alone, which PET-MAD quenched and r²SCAN relaxed. They are from PBE0 with 1/ε∞ of exact exchange, in one snapshot of PET-MAD's zero-point and 300 K vibrations. The sheet is cut from the 2H crystal, as r²SCAN+rVV10 relaxes that. Its edges are the free sheet's in HSE06, each moved as spin–orbit coupling moves r²SCAN's. The code is our DFT code, but for the crystal, the spin–orbit shifts and the glass's ε∞, which are VASP's.", "check_against_measurements": {"summary": "This method failed its check, against 20 barriers for holes by photoemission on MoS₂ and WS₂ of one or more layers. A change of insulator was 1.31 eV off (root mean square), where 0.5 was allowed and predicting no change gives 1.28. The values were 1.0 eV off, and the worst, one each of TiO₂ and ZnO, 2.5 eV. Three changes of channel on silica were 0.95 eV off, against 0.57. Six conduction edges by internal photoemission were from 0.4 eV too low to 1.4 eV too high. These figures are from before hydrogen was tethered to the anions in the melt. The channel's gap, which the barrier for electrons subtracts, is unchecked, as are the density, the permittivity and the bonds.", "properties": {}}, "caveats": ["The barriers rest on the dipoles of the film's faces, which the potential and the assumed amount of hydrogen set, and the standard errors leave that out. The potential feels no long-range field, and nothing keeps a film unpolarised. So a stack's barriers are for the film's middle, between faces whose own can differ by 2 eV. An insulator that is grown on a sheet may meet it quite differently, and its screening of the sheet's gap isn't included.", "A stack has a gap if r²SCAN gives it over 0.3 eV at its one k-point. The others are averaged in, and the mean is unsound if they are the majority.", "By our own rule, a cell is partly crystallised if its cations' strongest Bragg peak is over half a perfect crystal's. Glassy ones have 0.15 to 0.4 of it, and some lie between.", "The hybrid's gaps of these glasses can miss those of real films by about 2 eV either way. Silica's is 9.9 eV against a measured 8.9 (Afanas'ev and Stesmans, 2000).", "The quick quench leaves defects in some films, such as molecules of water, or silicon with under four anions."], "this_stack": {"electron_barrier_ev": 3.271, "hole_barrier_ev": 1.591, "r2scan_gap_at_one_k_point_ev": 0.926}, "mean_of_all_stacks": {"electron_barrier_ev": 3.432, "hole_barrier_ev": 1.429, "percent_with_a_gap": 93.75}, "partly_crystallised": false, "strongest_bragg_peak_of_the_cations": 0.104, "closest_pair_across_without_hydrogen": {"atoms": "Se–Be", "angstrom": 2.92}, "hydrogens_on_no_anion": 0, "oxygens_with_two_or_more_hydrogens": 0, "quench_ps": 15.0, "structure_from_learned_potential": {"lattice_angstrom": [[11.46, 0.0, 0.0], [-5.73, 9.924, 0.0], [0.0, 0.0, 26.246]], "sites_fractional": [["Mo", 0.1988, 0.6981, 0.0654], ["Se", 0.8687, 0.367, 0.0031], ["Se", 0.8654, 0.3646, 0.1284], ["Mo", 0.3662, 0.0311, 0.0634], ["Se", 0.0326, 0.6971, 0.0017], ["Se", 0.0321, 0.6992, 0.1282], ["Mo", 0.2001, 0.1985, 0.0643], ["Se", 0.8649, 0.8646, 0.0012], ["Se", 0.8656, 0.8635, 0.1278], ["Mo", 0.3663, 0.5325, 0.0652], ["Se", 0.0315, 0.1973, 0.0031], ["Se", 0.0329, 0.1968, 0.1281], ["Mo", 0.533, 0.865, 0.0647], ["Se", 0.1995, 0.532, 0.0029], ["Se", 0.2, 0.5328, 0.1289], ["Mo", 0.5341, 0.3662, 0.0636], ["Se", 0.1988, 0.0312, 0.0007], ["Se", 0.1996, 0.0317, 0.1256], ["Mo", 0.6995, 0.6979, 0.0645], ["Se", 0.3659, 0.3662, 0.0014], ["Se", 0.3676, 0.3651, 0.1269], ["Mo", 0.8645, 0.0298, 0.0651], ["Se", 0.532, 0.6977, 0.0018], ["Se", 0.5334, 0.699, 0.1279], ["Mo", 0.7009, 0.1978, 0.0642], ["Se", 0.3651, 0.8627, 0.0013], ["Se", 0.3663, 0.8666, 0.1274], ["Mo", 0.8662, 0.5326, 0.0653], ["Se", 0.5344, 0.1986, 0.0004], ["Se", 0.5347, 0.1987, 0.125], ["Mo", 0.0314, 0.8638, 0.0641], ["Se", 0.701, 0.5324, 0.0011], ["Se", 0.6984, 0.5312, 0.1277], ["Mo", 0.0339, 0.3658, 0.0661], ["Se", 0.6995, 0.0309, 0.0014], ["Se", 0.6989, 0.0316, 0.1278], ["Be", 0.2314, 0.3321, 0.7071], ["Be", 0.4721, 0.2105, 0.4393], ["O", 0.7928, 0.0085, 0.3295], ["O", 0.6522, 0.8729, 0.7652], ["O", 0.3831, 0.1697, 0.2281], ["Be", 0.7243, 0.3726, 0.8562], ["Be", 0.6649, 0.5441, 0.8188], ["O", 0.4048, 0.3025, 0.4386], ["Be", 0.0502, 0.332, 0.3152], ["Be", 0.4614, 0.8667, 0.2511], ["Be", 0.9414, 0.0972, 0.3099], ["O", 0.447, 0.2023, 0.7444], ["Be", 0.5976, 0.3165, 0.7739], ["Ba", 0.8925, 0.4899, 0.522], ["O", 0.7671, 0.1899, 0.4983], ["O", 0.164, 0.1875, 0.6827], ["Ba", 0.3777, 0.8286, 0.3952], ["Be", 0.0695, 0.4777, 0.7297], ["Be", 0.9675, 0.8812, 0.8344], ["Be", 0.8847, 0.7577, 0.4512], ["O", 0.98, 0.5086, 0.6186], ["Be", 0.7347, 0.206, 0.8412], ["O", 0.1279, 0.0718, 0.4132], ["O", 0.3234, 0.1306, 0.5242], ["Be", 0.1236, 0.2948, 0.5421], ["Be", 0.722, 0.222, 0.4444], ["O", 0.6133, 0.2579, 0.4612], ["O", 0.6718, 0.9329, 0.4138], ["O", 0.1772, 0.7252, 0.7987], ["O", 0.9148, 0.4798, 0.4175], ["Be", 0.7996, 0.814, 0.6232], ["O", 0.1045, 0.9271, 0.8071], ["Ba", 0.9293, 0.0835, 0.7214], ["Be", 0.1704, 0.0956, 0.5388], ["Be", 0.5396, 0.7979, 0.5269], ["Ba", 0.2849, 0.0438, 0.6602], ["O", 0.4338, 0.4955, 0.5867], ["O", 0.3206, 0.8657, 0.602], ["Be", 0.7427, 0.0547, 0.3761], ["N", 0.17, 0.9216, 0.2477], ["Be", 0.2408, 0.536, 0.3513], ["Be", 0.8261, 0.5334, 0.3893], ["Ba", 0.3645, 0.5146, 0.4781], ["O", 0.0469, 0.3692, 0.9049], ["N", 0.1592, 0.6263, 0.7006], ["O", 0.3587, 0.5761, 0.3848], ["Be", 0.4568, 0.9359, 0.5702], ["Be", 0.1358, 0.1481, 0.3613], ["Be", 0.7789, 0.9607, 0.4588], ["O", 0.7076, 0.2113, 0.276], ["O", 0.5548, 0.0202, 0.7445], ["O", 0.3724, 0.7118, 0.247], ["O", 0.28, 0.9095, 0.7382], ["Be", 0.6022, 0.0655, 0.2654], ["Be", 0.0683, 0.5685, 0.4184], ["O", 0.7973, 0.2157, 0.7068], ["O", 0.0459, 0.2331, 0.3631], ["O", 0.9376, 0.4572, 0.752], ["Be", 0.5583, 0.2756, 0.694], ["Be", 0.055, 0.0769, 0.462], ["Be", 0.8389, 0.3597, 0.3705], ["O", 0.14, 0.6436, 0.4686], ["Be", 0.1166, 0.5878, 0.8257], ["Be", 0.6477, 0.0458, 0.5119], ["O", 0.0601, 0.9858, 0.5043], ["N", 0.7295, 0.4142, 0.3516], ["Be", 0.2938, 0.4725, 0.6163], ["O", 0.5752, 0.1692, 0.6571], ["O", 0.1594, 0.4736, 0.8183], ["Be", 0.1075, 0.7749, 0.4713], ["O", 0.4056, 0.7561, 0.4937], ["O", 0.614, 0.9346, 0.2583], ["N", 0.4478, 0.7658, 0.6806], ["Be", 0.1863, 0.3878, 0.7776], ["Be", 0.6505, 0.1041, 0.6911], ["Be", 0.0064, 0.9272, 0.609], ["Be", 0.3125, 0.2274, 0.4851], ["Be", 0.6692, 0.8895, 0.3033], ["O", 0.5458, 0.4172, 0.7939], ["Be", 0.5002, 0.5971, 0.3681], ["O", 0.6911, 0.375, 0.724], ["O", 0.1339, 0.8427, 0.4164], ["O", 0.1167, 0.3708, 0.7252], ["O", 0.5108, 0.3376, 0.6457], ["O", 0.7057, 0.684, 0.8002], ["O", 0.5903, 0.3704, 0.275], ["Ba", 0.8465, 0.2499, 0.6093], ["O", 0.3717, 0.9976, 0.8192], ["Ba", 0.5444, 0.6131, 0.7238], ["Be", 0.2029, 0.8509, 0.5686], ["Be", 0.6474, 0.9989, 0.7839], ["Be", 0.4082, 0.3133, 0.7712], ["O", 0.8007, 0.3128, 0.8848], ["Be", 0.8591, 0.2601, 0.2835], ["Be", 0.0148, 0.7782, 0.3776], ["Be", 0.8865, 0.083, 0.8323], ["Be", 0.5807, 0.2708, 0.6146], ["N", 0.7992, 0.2075, 0.3957], ["O", 0.7565, 0.5177, 0.8558], ["Be", 0.3916, 0.3364, 0.3784], ["Be", 0.2703, 0.7427, 0.4978], ["Be", 0.8081, 0.3401, 0.7325], ["O", 0.9281, 0.1083, 0.454], ["Be", 0.22, 0.7498, 0.741], ["Be", 0.6884, 0.3281, 0.2993], ["Be", 0.0792, 0.3427, 0.8498], ["Be", 0.9878, 0.8493, 0.5345], ["Be", 0.7545, 0.8362, 0.5287], ["Be", 0.0779, 0.9385, 0.2942], ["Be", 0.5632, 0.6347, 0.5806], ["Be", 0.1199, 0.5717, 0.6403], ["O", 0.0483, 0.0489, 0.3093], ["O", 0.1173, 0.6466, 0.2709], ["O", 0.0222, 0.2064, 0.8261], ["O", 0.0746, 0.8438, 0.5858], ["O", 0.6462, 0.7294, 0.6294], ["Be", 0.4237, 0.0354, 0.7612], ["O", 0.1918, 0.242, 0.5045], ["Be", 0.1504, 0.2053, 0.6265], ["O", 0.8061, 0.8326, 0.4666], ["O", 0.2843, 0.2379, 0.3441], ["O", 0.9605, 0.7324, 0.4946], ["O", 0.0126, 0.3173, 0.5231], ["Be", 0.1081, 0.7734, 0.2765], ["O", 0.7013, 0.9462, 0.5143], ["O", 0.9375, 0.7672, 0.8745], ["O", 0.1461, 0.5959, 0.3689], ["Be", 0.4364, 0.4128, 0.6328], ["Be", 0.3774, 0.7646, 0.6202], ["O", 0.5837, 0.7587, 0.3339], ["O", 0.3645, 0.0549, 0.4365], ["N", 0.6042, 0.694, 0.525], ["O", 0.9188, 0.8742, 0.6603], ["Be", 0.5593, 0.8938, 0.7129], ["Be", 0.2107, 0.0, 0.4216], ["O", 0.6616, 0.3082, 0.5664], ["Be", 0.2227, 0.6019, 0.263], ["O", 0.6465, 0.2585, 0.8172], ["Be", 0.908, 0.2056, 0.492], ["Be", 0.9381, 0.1994, 0.4033], ["Ba", 0.2338, 0.2766, 0.2562], ["O", 0.1155, 0.0809, 0.5954], ["Be", 0.7347, 0.8266, 0.7994], ["N", 0.1879, 0.4719, 0.2959], ["O", 0.2636, 0.5989, 0.6188], ["Be", 0.6404, 0.798, 0.3881], ["Be", 0.9466, 0.4205, 0.8917], ["O", 0.2375, 0.8591, 0.5102], ["O", 0.8645, 0.8534, 0.5687], ["O", 0.0064, 0.5618, 0.8684], ["O", 0.1659, 0.3305, 0.5983], ["O", 0.5061, 0.4677, 0.3531], ["Ba", 0.9185, 0.6258, 0.692], ["O", 0.4402, 0.9871, 0.2629], ["O", 0.5932, 0.6666, 0.4182], ["Be", 0.5835, 0.8351, 0.639], ["Be", 0.6562, 0.7062, 0.469], ["O", 0.7506, 0.0873, 0.825], ["Be", 0.0721, 0.5317, 0.3144], ["O", 0.0435, 0.806, 0.3222], ["Be", 0.3, 0.6468, 0.6811], ["Be", 0.5979, 0.2091, 0.5207], ["Be", 0.2248, 0.882, 0.7989], ["O", 0.8724, 0.9393, 0.8237], ["Be", 0.3316, 0.0232, 0.2477], ["O", 0.2962, 0.3464, 0.7657], ["O", 0.9382, 0.3868, 0.3202], ["N", 0.5115, 0.0437, 0.5263], ["Be", 0.9083, 0.6159, 0.8643], ["O", 0.6708, 0.9801, 0.6671], ["O", 0.5117, 0.836, 0.5845], ["O", 0.9619, 0.2146, 0.2722], ["O", 0.3454, 0.4392, 0.6702], ["Be", 0.6093, 0.4366, 0.3309], ["Be", 0.366, 0.0249, 0.5005], ["O", 0.8719, 0.6857, 0.4003], ["H", 0.4447, 0.1927, 0.1999], ["H", 0.4311, 0.6777, 0.2567], ["H", 0.1419, 0.9283, 0.2116], ["H", 0.5081, 0.2986, 0.2595], ["H", 0.0089, 0.2907, 0.9265], ["H", 0.4037, 0.0569, 0.8478], ["H", 0.8623, 0.7541, 0.8952], ["H", 0.1445, 0.0177, 0.7944]]}, "structure_after_r2scan": {"lattice_angstrom": [[11.46, 0.0, 0.0], [-5.73, 9.924, 0.0], [0.0, 0.0, 26.246]], "sites_fractional": [["Mo", 0.2449, 0.7381, 0.066], ["Se", 0.9125, 0.4075, 0.0036], ["Se", 0.9117, 0.4055, 0.1296], ["Mo", 0.4115, 0.0716, 0.0653], ["Se", 0.0782, 0.7377, 0.0022], ["Se", 0.0779, 0.7387, 0.1291], ["Mo", 0.246, 0.2383, 0.0657], ["Se", 0.9104, 0.905, 0.0022], ["Se", 0.9117, 0.9044, 0.1293], ["Mo", 0.4117, 0.5726, 0.0662], ["Se", 0.0787, 0.2377, 0.0038], ["Se", 0.0789, 0.2383, 0.1295], ["Mo", 0.5793, 0.906, 0.0659], ["Se", 0.2449, 0.5717, 0.0026], ["Se", 0.2451, 0.5723, 0.1298], ["Mo", 0.5795, 0.4063, 0.0656], ["Se", 0.245, 0.0717, 0.0018], ["Se", 0.2428, 0.0699, 0.1277], ["Mo", 0.7447, 0.7384, 0.0659], ["Se", 0.4123, 0.4062, 0.0025], ["Se", 0.4127, 0.4056, 0.1292], ["Mo", 0.9112, 0.0711, 0.0663], ["Se", 0.5781, 0.7387, 0.0026], ["Se", 0.5789, 0.7395, 0.1295], ["Mo", 0.7464, 0.2385, 0.0654], ["Se", 0.4117, 0.9045, 0.0025], ["Se", 0.412, 0.9056, 0.1291], ["Mo", 0.9112, 0.5727, 0.0662], ["Se", 0.5791, 0.239, 0.0021], ["Se", 0.5808, 0.2391, 0.1276], ["Mo", 0.0773, 0.9044, 0.065], ["Se", 0.7455, 0.5727, 0.0022], ["Se", 0.7447, 0.5723, 0.1295], ["Mo", 0.0792, 0.4062, 0.0664], ["Se", 0.746, 0.0719, 0.0022], ["Se", 0.7458, 0.0726, 0.1294], ["Be", 0.2142, 0.3209, 0.7078], ["Be", 0.4605, 0.2031, 0.4416], ["O", 0.7993, 0.0182, 0.3268], ["O", 0.6336, 0.8633, 0.7646], ["O", 0.3945, 0.1654, 0.2245], ["Be", 0.7064, 0.3609, 0.8565], ["Be", 0.6378, 0.5308, 0.8222], ["O", 0.3921, 0.2906, 0.4475], ["Be", 0.0622, 0.329, 0.3139], ["Be", 0.4817, 0.875, 0.2497], ["Be", 0.9499, 0.1007, 0.3078], ["O", 0.4318, 0.1931, 0.7436], ["Be", 0.582, 0.3068, 0.7733], ["Ba", 0.8768, 0.4777, 0.5186], ["O", 0.7568, 0.1774, 0.4973], ["O", 0.1464, 0.1749, 0.6847], ["Ba", 0.377, 0.8422, 0.3928], ["Be", 0.053, 0.4703, 0.7286], ["Be", 0.9644, 0.8877, 0.8292], ["Be", 0.8669, 0.7422, 0.45], ["O", 0.9627, 0.4972, 0.6162], ["Be", 0.7188, 0.1963, 0.8412], ["O", 0.1075, 0.0464, 0.4109], ["O", 0.3063, 0.1131, 0.5313], ["Be", 0.1051, 0.2806, 0.546], ["Be", 0.7162, 0.2136, 0.4428], ["O", 0.606, 0.2478, 0.4595], ["O", 0.6643, 0.9328, 0.4104], ["O", 0.1572, 0.7199, 0.7978], ["O", 0.9257, 0.4845, 0.414], ["Be", 0.7772, 0.7951, 0.6214], ["O", 0.1082, 0.9426, 0.8083], ["Ba", 0.9062, 0.0683, 0.7191], ["Be", 0.1506, 0.0859, 0.5407], ["Be", 0.5255, 0.7901, 0.5243], ["Ba", 0.2721, 0.0386, 0.6577], ["O", 0.4099, 0.4813, 0.5861], ["O", 0.3058, 0.855, 0.6022], ["Be", 0.743, 0.0562, 0.3742], ["N", 0.1849, 0.9198, 0.2499], ["Be", 0.2475, 0.495, 0.3593], ["Be", 0.8337, 0.5313, 0.3855], ["Ba", 0.319, 0.5003, 0.488], ["O", 0.0324, 0.3647, 0.9058], ["N", 0.1393, 0.62, 0.699], ["O", 0.3289, 0.4574, 0.3939], ["Be", 0.4446, 0.9274, 0.5714], ["Be", 0.133, 0.1343, 0.3606], ["Be", 0.7632, 0.9487, 0.4565], ["O", 0.7292, 0.2263, 0.2677], ["O", 0.5402, 0.0122, 0.7423], ["O", 0.3962, 0.7184, 0.2513], ["O", 0.2646, 0.903, 0.7368], ["Be", 0.6226, 0.0792, 0.2576], ["Be", 0.077, 0.5599, 0.4221], ["O", 0.783, 0.2068, 0.705], ["O", 0.0471, 0.2233, 0.3612], ["O", 0.9218, 0.4477, 0.752], ["Be", 0.5441, 0.2659, 0.6923], ["Be", 0.03, 0.0471, 0.4581], ["Be", 0.8515, 0.3601, 0.3683], ["O", 0.1297, 0.6322, 0.474], ["Be", 0.0981, 0.5816, 0.8247], ["Be", 0.6363, 0.0348, 0.5122], ["O", 0.0441, 0.9758, 0.5045], ["N", 0.7478, 0.4137, 0.3462], ["Be", 0.2724, 0.4592, 0.6184], ["O", 0.5601, 0.1591, 0.6554], ["O", 0.1452, 0.4695, 0.8183], ["Be", 0.0948, 0.7624, 0.4722], ["O", 0.3979, 0.7565, 0.4889], ["O", 0.6379, 0.9531, 0.2465], ["N", 0.4303, 0.7546, 0.6799], ["Be", 0.168, 0.3789, 0.7778], ["Be", 0.6361, 0.0954, 0.6889], ["Be", 0.9854, 0.9119, 0.6097], ["Be", 0.3097, 0.2245, 0.4958], ["Be", 0.6779, 0.9115, 0.2969], ["O", 0.5286, 0.4073, 0.7929], ["Be", 0.483, 0.5398, 0.3844], ["O", 0.6754, 0.3645, 0.7232], ["O", 0.1282, 0.8284, 0.4167], ["O", 0.1029, 0.3655, 0.7249], ["O", 0.4949, 0.3263, 0.6439], ["O", 0.6711, 0.6748, 0.8113], ["O", 0.5896, 0.366, 0.2756], ["Ba", 0.8381, 0.2392, 0.6077], ["O", 0.3641, 0.9865, 0.8184], ["Ba", 0.5213, 0.6044, 0.7265], ["Be", 0.1879, 0.8411, 0.5692], ["Be", 0.6296, 0.9902, 0.7828], ["Be", 0.3905, 0.3024, 0.7705], ["O", 0.7849, 0.3029, 0.8853], ["Be", 0.8787, 0.2711, 0.2797], ["Be", 0.0087, 0.7737, 0.3778], ["Be", 0.8731, 0.0781, 0.8301], ["Be", 0.5675, 0.2607, 0.6125], ["N", 0.8044, 0.2084, 0.3955], ["O", 0.735, 0.5042, 0.856], ["Be", 0.369, 0.3293, 0.3867], ["Be", 0.2632, 0.7415, 0.4976], ["Be", 0.7936, 0.3307, 0.7314], ["O", 0.9175, 0.0943, 0.4522], ["Be", 0.1979, 0.7429, 0.7398], ["Be", 0.7032, 0.3352, 0.2936], ["Be", 0.0661, 0.3405, 0.8505], ["Be", 0.9729, 0.838, 0.534], ["Be", 0.7353, 0.8166, 0.5263], ["Be", 0.0831, 0.9356, 0.2933], ["Be", 0.5406, 0.6199, 0.5784], ["Be", 0.1019, 0.5619, 0.6387], ["O", 0.0513, 0.0452, 0.3056], ["O", 0.1495, 0.6571, 0.2839], ["O", 0.0082, 0.2035, 0.8275], ["O", 0.0596, 0.8351, 0.5863], ["O", 0.6241, 0.7121, 0.6278], ["Be", 0.4096, 0.0265, 0.7594], ["O", 0.1879, 0.2359, 0.5145], ["Be", 0.1253, 0.1915, 0.6291], ["O", 0.7841, 0.8141, 0.4639], ["O", 0.285, 0.2189, 0.3476], ["O", 0.9472, 0.7229, 0.4935], ["O", 0.0049, 0.3095, 0.5198], ["Be", 0.1226, 0.7734, 0.2814], ["O", 0.6852, 0.931, 0.5121], ["O", 0.9062, 0.7513, 0.8575], ["O", 0.1759, 0.5751, 0.38], ["Be", 0.4204, 0.4026, 0.6324], ["Be", 0.3606, 0.7526, 0.6189], ["O", 0.5657, 0.7927, 0.3265], ["O", 0.3532, 0.0459, 0.4392], ["N", 0.5815, 0.677, 0.522], ["O", 0.894, 0.8546, 0.6599], ["Be", 0.5419, 0.8845, 0.711], ["Be", 0.2006, 0.9873, 0.4229], ["O", 0.6533, 0.3022, 0.5652], ["Be", 0.2513, 0.6092, 0.2701], ["O", 0.63, 0.2483, 0.8172], ["Be", 0.8988, 0.1958, 0.4888], ["Be", 0.9386, 0.1921, 0.4012], ["Ba", 0.2534, 0.2754, 0.2599], ["O", 0.0851, 0.0673, 0.5969], ["Be", 0.7139, 0.8204, 0.8013], ["N", 0.2092, 0.4704, 0.2998], ["O", 0.2456, 0.5878, 0.6184], ["Be", 0.6152, 0.7986, 0.3805], ["Be", 0.9301, 0.4144, 0.8926], ["O", 0.2246, 0.8518, 0.5111], ["O", 0.8434, 0.8333, 0.5671], ["O", 0.9881, 0.554, 0.868], ["O", 0.1359, 0.3178, 0.603], ["O", 0.5198, 0.4423, 0.3642], ["Ba", 0.8964, 0.6111, 0.6867], ["O", 0.4604, 0.9959, 0.2632], ["O", 0.5622, 0.671, 0.413], ["Be", 0.5663, 0.8211, 0.6378], ["Be", 0.6288, 0.6957, 0.4647], ["O", 0.7349, 0.0784, 0.8237], ["Be", 0.1004, 0.5304, 0.322], ["O", 0.0426, 0.8026, 0.3222], ["Be", 0.2807, 0.6402, 0.6805], ["Be", 0.5928, 0.201, 0.5198], ["Be", 0.2135, 0.8796, 0.7977], ["O", 0.8613, 0.9365, 0.8177], ["Be", 0.3464, 0.0234, 0.2477], ["O", 0.2774, 0.3348, 0.7669], ["O", 0.9589, 0.3894, 0.3204], ["N", 0.5027, 0.0376, 0.5284], ["Be", 0.8888, 0.6059, 0.8607], ["O", 0.6546, 0.9679, 0.6656], ["O", 0.4945, 0.8217, 0.5831], ["O", 0.9777, 0.22, 0.269], ["O", 0.3299, 0.4271, 0.6709], ["Be", 0.6149, 0.4185, 0.3343], ["Be", 0.3534, 0.0165, 0.5038], ["O", 0.8635, 0.6787, 0.3982], ["H", 0.476, 0.1979, 0.2048], ["H", 0.457, 0.7068, 0.2752], ["H", 0.1536, 0.9217, 0.2138], ["H", 0.508, 0.2899, 0.2621], ["H", 0.9873, 0.2793, 0.9232], ["H", 0.3919, 0.0526, 0.8448], ["H", 0.8096, 0.7224, 0.8531], ["H", 0.1522, 0.0351, 0.797]]}, "definitions": "The barrier for holes is the channel's valence edge less the insulator's, and that for electrons is the insulator's conduction edge less the channel's. By our own rule, the glass's valence edge passes over one filled level for every 20 anions, which in oxides usually puts it 0.2 to 0.7 eV under the highest, and with nitrogen can put it further. Its conduction edge passes over up to as many empty levels that are spread over fewer than ten atoms.", "run_times": ["r²SCAN and HSE06 on the channel in our DFT code, 2 runs (3 to 12 atoms): 10 to 58 s each on 16 vCPUs (AMD EPYC).", "melt, quench and vibrations of the glass with PET-MAD, 6 runs (143 atoms): 3,518 to 4,256 s each on 4 vCPUs (AMD EPYC).", "r²SCAN relaxation of the glass in our DFT code, 6 runs (143 atoms): 93 to 557 s each on 16 vCPUs (AMD EPYC, Intel Xeon).", "levels of the glass in our DFT code, once with HSE06 and twice with dielectric-dependent PBE0, 6 runs (143 atoms): 152 to 284 s each on 16 vCPUs (AMD EPYC, Intel Xeon).", "melt and quench of the film with PET-MAD, 16 runs (184 atoms): 2,862 to 7,077 s each on 4 vCPUs (AMD EPYC).", "relaxation of the sheet on the film with PET-MAD and D3, 16 runs (220 atoms): 398 to 995 s each on 4 vCPUs (AMD EPYC, Intel Xeon).", "r²SCAN+rVV10 relaxation of the stack in our DFT code, 16 runs (220 atoms): 69 to 180 s each on 16 vCPUs (AMD EPYC, Intel Xeon)."]}